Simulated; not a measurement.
{"property": "core-level binding energies and their shifts (XPS)", "surface": "hydroxylated monoclinic ZrO₂(-111), with 4.5 bridging OH per nm²", "species": "triazole (1,2,4-triazole), adsorbed whole. 1 of its N is bonded to 1 Zr of the surface. It donates 1 hydrogen bond.", "structure_from": "r²SCAN+rVV10 in our DFT code relaxed it, after a search with a learned potential. It's the lowest structure found in which the adsorbate stays whole, and its reactions, which may lead lower, weren't searched for. In that functional it lies at -1.46 eV from the clean slab and the free adsorbate.", "series": ["Core levels after adsorption of aromatic rings on hydroxylated monoclinic ZrO₂(-111), with 4.5 bridging OH per nm², changing the ring", "Core levels after adsorption of triazole on hydroxylated crystalline oxides, changing the oxide"], "slab": "The slab was cut from the bulk crystal, with 3 trilayers, of which the lowest is held. Water was split on it, at places that were sought with the learned potential PET-MAD and ranked in r²SCAN+rVV10. Its back has the same ending, which is held too. Here its cell has 15 H, 78 O, 36 Zr, 2 C and 3 N in all, on 1.33 nm², which makes 0.75 of the added species per nm². Every OH bridges two Zr, whereas half of those on the like face of HfO₂ are terminal, so the two differ in their sites as well as their cation.", "definition": "A binding energy is the energy that takes one electron out of that atom's core shell, with the other electrons relaxed and the nuclei held, as in the main line of an X-ray photoelectron spectrum (XPS). It counts from the clean face's vacuum level, with the substrate's own lines held where they are on the clean face, as spectra are aligned in practice. A measured spectrum counts from the sample's Fermi level, and so lies several eV lower, so it's the distances between the lines here, the substrate's included, that compare with one. A shift is this line less the other, so that a positive one is a higher binding energy. Its initial-state part is the change in the depth of the shell's Kohn–Sham level without a hole, and its final-state part is the rest, which is negative where the hole is better screened. Satellites, multiplets and vibrations are left out.", "method": "Plane-wave PAW DFT in VASP 6.6.1, in r²SCAN, HSE06 and PBEsol, all on that one structure, with a cutoff of 450 eV, real-space projectors, Gaussian smearing of 0.05 eV, the Γ point, and the Coulomb kernel cut off across the vacuum. The PAW files are H, O, Zr_sv, C and N_GW. Each energy is the difference of two self-consistent total energies, with and without the hole (ΔSCF). The hole is spherical and has no spin, and the rest of the core is frozen. The runs have no spin. The electron leaves the slab. Our own classical correction turns the thin slab, with a hole in every cell, into a thick solid with one hole. It treats the hole as a charge in a layered dielectric (after Komsa and Pasquarello, Phys. Rev. Lett. 110, 095505, 2013), whose permittivity is the slab's own answer to a field in r²SCAN. With a hole the bands' fillings are held, with few or no empty bands, so VASP's warnings of too few bands and of their order are expected. The energy is minimised until a step gains under 3 meV, or for at most 16 steps (twice, if those still gain over 30), in PBEsol from the ground state's orbitals, and then in each other functional from the last one's. That aims at the state which grows out of the ground state, though where the hole pulls an empty level down, electrons can drift into it. Charges are Bader's, from critic2, and count the hole's own. They're only a rough guide to a shift, since a hole makes its atom's basin swell, and the border between two atoms of one element moves easily. So a species' gain of Bader electrons overstates what the hole draws from the slab, most of all where its atom is bonded to the surface. A bond here is a distance within about 0.4 Å of the sum of two covalent radii.", "scale": "The calculation gives only differences, so each functional is made to match one measured line of each element, which no shift depends on: N 1s at 405.52 eV in NH3 gas (as given by Jana and Herbert, 2023); C 1s at 290.84 eV in CH4 gas (as given by Wang and Chong, 2025); Zr 3d5/2 at 178.8 eV from the Fermi level in zirconium (as given by the X-Ray Data Booklet), with HSE06 made to match r²SCAN on ZrCl4 gas instead; O 1s at 539.9 eV in H2O gas (as given by Ozaki et al., 2016). ", "known_errors": "Our lab check was on OH, water and small molecules on oxides, half of them on TiO₂. r²SCAN missed 14 measured shifts between two lines of one element in one sample by 0.30 eV on average, or 11% of their mean size (HSE06 by 0.31 eV and PBEsol by 0.29 eV), and by 1.1 at most, and had the right sign in 14 of the 14 of 0.2 eV or more. It missed 4 distances between lines of unlike elements by 0.34 eV on average, or 0.16% (HSE06 by 0.26 eV and PBEsol by 0.53 eV), and by 0.5 at most. That met our own marks. It had no case like this one, with such a species on this sort of substrate, so these values' errors may be larger. A transition metal's own line in a compound is less sure: r²SCAN missed 6 measured shifts of Ti, Cr, Fe and Co between gases by 0.45 eV on average, or 18% (HSE06 by 0.30 eV). The scale of Zr is set in a metallic crystal, and carries over to other materials less well. On such scales r²SCAN's binding energies of gases were off from measurements by -0.1 to +0.1 eV for Sn, -1.2 to -0.3 eV for Ti, -1.1 to -0.3 eV for Cr, +0.3 to +0.4 eV for Fe and +0.2 to +0.9 eV for Co (at most 0.3%), and no other element was tested. A distance between such a line and another element's has that error too, and shifts between like compounds should be surer. On the molecules by which we chose the PAW files, r²SCAN's shifts differed on average from those of all-electron PySCF, whose whole core relaxes, by 0.04 eV for N (1%; 8 molecules; 0.02 eV in the final-state part alone), 0.05 eV for C (1%; 10 molecules; 0.03 eV in the final-state part alone), 0.05 eV for Zr (2%; 4 molecules; 0.05 eV in the final-state part alone) and 0.03 eV for O (2%; 8 molecules; 0.05 eV in the final-state part alone). In tests on a few insulators and semiconductors, a line moved by 0.03 eV on average and 0.16 at most with the holes twice as far apart, at the same coverage (21 holes, in PBEsol); by 0.03 eV on average and 0.10 at most with a thicker slab (9 holes, in PBEsol); by 0.01 eV on average and 0.08 at most with a finer k-mesh (15 holes, in PBEsol); by 0.03 eV on average and 0.13 at most with a cutoff of 600 eV and exact projectors (9 holes, in r²SCAN). Between our thin slabs of one compound, the distance of the substrate's own lines from each other varies by up to about 0.4 eV (0.7 in SrTiO₃). No shift of a surface species from a free molecule was checked against measurements, and such a one also has the error of the face's vacuum level. The lines are for this coverage, and include the field of the species in the other cells. In three PBEsol tests outside metals, a quarter of the coverage moved a line by 0.14 to 0.37 eV, or 14 to 27% of the species' change to the vacuum level. A line also depends on its structure: bonds 0.02 Å shorter moved one molecule's Hf 4f by 0.22 eV.", "substrate": {"about": "Its own lines are of a hole on one atom near the clean slab's middle, which is only 5 Å under its outermost atoms, moved by their initial-state shifts to the mean of that element's atoms there.", "binding_energy_eV": {"Zr 3d5/2": {"r²SCAN": 186.1, "HSE06": 186.12, "PBEsol": 185.78}, "O 1s": {"r²SCAN": 534.66, "HSE06": 534.63, "PBEsol": 534.83}}, "standard_deviation_of_those_atoms'_levels_in_r²SCAN_eV": {"Zr": 0.05, "O": 0.22}, "electronic_permittivity_in_the_slab's_middle_in_r²SCAN": 4.9, "change_of_the_vacuum_level_from_the_clean_face's_in_r²SCAN_eV": -0.01}, "lines": [{"line": "N 1s", "atom": "N1", "which_is": "N in triazole, bonded to C and N, and to Zr of the surface", "atoms_like_it_with_itself": 1, "bond_lengths_ang": {"C": [1.33], "N": [1.35], "surface Zr": [2.42]}, "height_over_the_clean_face's_outermost_heavy_atom_ang": 0.8, "binding_energy_eV": {"r²SCAN": 405.09, "HSE06": 405.19, "PBEsol": 405.16}, "shifts": [{"from": "free triazole's N bonded to C and N", "eV": {"r²SCAN": -0.7, "HSE06": -0.69, "PBEsol": -0.75}, "initial-state_part_in_r²SCAN_eV": 0.77, "final-state_part_in_r²SCAN_eV": -1.47}], "in_r²SCAN": {"bader_charge_without_and_with_the_hole_e": [-0.82, -0.81], "species'_gain_of_bader_electrons_with_the_hole": 0.13, "correction_for_the_hole's_images_already_included_eV": 2.73}}, {"line": "C 1s", "atom": "C2", "which_is": "C in triazole, bonded to H and 2 N", "atoms_like_it_with_itself": 1, "bond_lengths_ang": {"H": [1.08], "N": [1.33, 1.35]}, "height_over_the_clean_face's_outermost_heavy_atom_ang": 1.8, "binding_energy_eV": {"r²SCAN": 291.32, "HSE06": 291.45, "PBEsol": 291.26}, "shifts": [{"from": "free triazole's C bonded to H and 2 N (the one at 292.12 eV in r²SCAN, 1.32 and 1.36 Å from its heavy neighbours)", "eV": {"r²SCAN": -0.8, "HSE06": -0.76, "PBEsol": -0.89}, "initial-state_part_in_r²SCAN_eV": 0.56, "final-state_part_in_r²SCAN_eV": -1.36}], "in_r²SCAN": {"bader_charge_without_and_with_the_hole_e": [1.07, -0.2], "species'_gain_of_bader_electrons_with_the_hole": 0.13, "correction_for_the_hole's_images_already_included_eV": 2.75}}, {"line": "C 1s", "atom": "C3", "which_is": "C in triazole, bonded to H and 2 N", "atoms_like_it_with_itself": 1, "bond_lengths_ang": {"H": [1.08], "N": [1.33, 1.34]}, "height_over_the_clean_face's_outermost_heavy_atom_ang": 2.7, "binding_energy_eV": {"r²SCAN": 291.78, "HSE06": 291.92, "PBEsol": 291.71}, "shifts": [{"from": "free triazole's C bonded to H and 2 N (the one at 292.76 eV in r²SCAN, 1.32 and 1.34 Å from its heavy neighbours)", "eV": {"r²SCAN": -0.98, "HSE06": -0.94, "PBEsol": -1.06}, "initial-state_part_in_r²SCAN_eV": 0.28, "final-state_part_in_r²SCAN_eV": -1.26}], "in_r²SCAN": {"bader_charge_without_and_with_the_hole_e": [1.1, -0.18], "species'_gain_of_bader_electrons_with_the_hole": 0.13, "correction_for_the_hole's_images_already_included_eV": 2.8}}, {"line": "N 1s", "atom": "N4", "which_is": "N in triazole, bonded to H, C and N", "atoms_like_it_with_itself": 1, "bond_lengths_ang": {"H": [1.04], "C": [1.34], "N": [1.35]}, "hydrogen_bonds": ["donated to O, 1.78 Å from the H"], "height_over_the_clean_face's_outermost_heavy_atom_ang": 1.5, "binding_energy_eV": {"r²SCAN": 406.22, "HSE06": 406.29, "PBEsol": 406.21}, "shifts": [{"from": "free triazole's N bonded to H, C and N", "eV": {"r²SCAN": -1.42, "HSE06": -1.39, "PBEsol": -1.5}, "initial-state_part_in_r²SCAN_eV": 0.01, "final-state_part_in_r²SCAN_eV": -1.43}], "in_r²SCAN": {"bader_charge_without_and_with_the_hole_e": [-0.91, -0.96], "species'_gain_of_bader_electrons_with_the_hole": 0.14, "correction_for_the_hole's_images_already_included_eV": 2.75}}, {"line": "N 1s", "atom": "N5", "which_is": "N in triazole, bonded to 2 C", "atoms_like_it_with_itself": 1, "bond_lengths_ang": {"C": [1.33, 1.35]}, "height_over_the_clean_face's_outermost_heavy_atom_ang": 3.0, "binding_energy_eV": {"r²SCAN": 404.16, "HSE06": 404.25, "PBEsol": 404.2}, "shifts": [{"from": "free triazole's N bonded to 2 C", "eV": {"r²SCAN": -0.84, "HSE06": -0.79, "PBEsol": -0.91}, "initial-state_part_in_r²SCAN_eV": 0.34, "final-state_part_in_r²SCAN_eV": -1.18}], "in_r²SCAN": {"bader_charge_without_and_with_the_hole_e": [-1.25, -1.1], "species'_gain_of_bader_electrons_with_the_hole": 0.11, "correction_for_the_hole's_images_already_included_eV": 2.84}}, {"line": "Zr 3d5/2", "atom": "Zr6", "which_is": "surface Zr bonded to 6 O, and to N of the species", "atoms_like_it_with_itself": 1, "bond_lengths_ang": {"O": [2.05, 2.06, 2.09, 2.11, 2.23, 2.34], "species N": [2.42]}, "height_over_the_clean_face's_outermost_heavy_atom_ang": -1.6, "binding_energy_eV": {"r²SCAN": 185.88, "HSE06": 185.89, "PBEsol": 185.58}, "shifts": [{"from": "the substrate's own line", "eV": {"r²SCAN": -0.22, "HSE06": -0.23, "PBEsol": -0.21}, "initial-state_part_in_r²SCAN_eV": -0.33, "final-state_part_in_r²SCAN_eV": 0.11}], "in_r²SCAN": {"bader_charge_without_and_with_the_hole_e": [2.65, 2.71], "correction_for_the_hole's_images_already_included_eV": 2.26}}], "agreement_of_the_functionals": {"shifts_whose_sign_they_agree_on": 6, "shifts_whose_sign_they_disagree_on": 0, "their_mean_span": "0.10 eV, or 12% of the shifts' mean size"}, "clean_face's_top_atoms'_binding_energies_in_r²SCAN_eV": ["Zr bonded to 7 O, 1.2 Å deep: 186.55", "Zr bonded to 6 O, 1.7 Å deep: 185.88", "Zr bonded to 7 O, 2.0 Å deep: 186.24"], "structure": {"about": "In Å, with z along the outward normal. The atoms with lines are numbered, and the rest of the species and the slab's nearest atoms follow.", "cell_ang": [[11.97, 0.0, 0.0], [-4.981, 11.115, 0.0], [0.0, 0.0, 24.0]], "atoms": ["N1 0.00 0.00 0.00", "C2 0.63 -0.67 0.96", "C3 -0.15 1.02 1.93", "N4 -0.50 1.08 0.64", "N5 0.57 -0.08 2.17", "Zr6 -0.26 -0.36 -2.38", "H 1.15 -1.59 0.75", "H -0.42 1.77 2.65", "H -1.01 1.82 0.12", "O -1.83 3.14 -0.75", "O -0.32 -0.77 -4.39", "O -0.67 1.64 -2.15", "O 1.73 0.25 -2.65", "O -1.54 -1.92 -1.76", "O 1.00 -2.15 -1.96", "O -2.42 0.11 -3.13", "H -2.29 3.87 -0.33", "H 1.70 -4.12 -0.59", "H 3.29 0.25 -0.42", "Zr 0.14 3.64 -2.12", "O 1.83 2.62 -1.09", "Zr -2.75 2.15 -2.56", "O 3.75 -0.50 -0.83", "Zr 2.90 -1.55 -2.53", "Zr -2.06 0.21 -5.24", "Zr -3.33 -1.87 -2.83", "Zr -0.56 -3.81 -2.07"]}, "run_times": ["the ground state of a slab in VASP, in PBEsol and then r²SCAN and then HSE06, with its answer to a field (134 atoms): 4,053 s on 16 vCPUs (AMD EPYC).", "a core hole of a slab in VASP, in PBEsol and then r²SCAN and then HSE06, 6 runs (134 atoms): 1,772 to 3,468 s each on 16 vCPUs (AMD EPYC, Intel Xeon)."]}